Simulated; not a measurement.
{"formula": "KNaTl2O2", "space_group": "Cm", "property": "band gap", "method": {"name": "HSE06, without phonons or spin–orbit coupling, but for the values that name the coupling", "program": "dft", "known_error": "In our tests on 150 semiconductors to which it gave 1 to 4 eV, HSE06 missed the measured gap by 0.3 eV on average, and was up to about 1 eV too narrow in ionic ones."}, "notes": ["HSE06's band edges were sought on its k-mesh, at points where the ground state's bands lie at or near their edges, and where its own levels pointed to a narrower gap. So a place that symmetry doesn't fix is usually taken from those bands, and is only rough.", "The change that spin–orbit coupling makes to the gap is from HSE06 made self-consistent with it.", "Coordinates of k are in the reciprocal axes of the conventional cell."], "values": {"band_gap_eV": 1.71, "gap_type": "indirect", "valence_top_at": "near k = (0, 0.37, 0)", "conduction_bottom_at": "near k = (0.78, 0, 0.33)", "least_direct_gap_eV": 2.36, "least_direct_gap_at": "near k = (0, 0.46, 0)", "band_gap_with_spin_orbit_eV": 1.68, "least_direct_gap_with_spin_orbit_eV": 2.32}, "structure": {"cell": {"a": 12.785, "b": 3.559, "c": 6.045, "beta": 105.98}, "sites": [["K", "2a", 0, 0, 0], ["Na", "2a", 0.2846, 0, 0.716], ["Tl", "2a", 0.4852, 0, 0.4943], ["Tl", "2a", 0.7558, 0, 0.1867], ["O", "2a", 0.3717, 0, 0.1157], ["O", "2a", 0.8657, 0, 0.5704]], "relaxed_in": "r²SCAN", "starting_structure": "a calculated one from the Open Quantum Materials Database"}, "ground_state": {"method": "r²SCAN", "program": "dft", "energy_above_hull_meV_per_atom": 17, "band_gap_eV": 1.37, "band_gap_with_spin_orbit_eV": 1.34, "magnetic_order": "none"}, "run_times": {"this_property": ["HSE06 single point with band energies, 2 runs (6 atoms): 6 s (36 k-points, bands at 3 k-points) and 10 s (135 k-points, bands at 6 k-points) on 16 vCPUs (AMD EPYC).", "HSE06+SOC single point with band energies (6 atoms, 36 k-points, bands at 3 k-points): 39 s on 16 vCPUs (AMD EPYC).", "Together these used 15 vCPU-minutes."]}}